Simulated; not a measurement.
{"fragment": "HCO", "formula": "CHO", "covered_by": "PF3*, 3 in the cell, or 3.0 a nm²", "face": "Rh(111)", "about": "Part of a network of reactions for the thermal atomic layer deposition of Rh on itself. The slab was cut from the crystal at rev-vdW-DF2's lattice (a = 3.811 Å), and is 6.6 Å thick, with its lowest 50% of atoms held. In rev-vdW-DF2's tests of this slab with Cl, CO and an adatom, a finer k-mesh than the energies' moved an energy of adsorption by up to 0.01 eV (0.6%), a wider cell (where the site was the same) by 0.04 eV (2.1%), and more held layers by 0.06 eV (3.0%), where the percentages are of those energies' mean size. The clean slab has no moment in rev-vdW-DF2, but r²SCAN+rVV10 has a magnetic state that is 3 meV an atom lower, which isn't used.", "method": "Plane-wave PAW DFT in our DFT code. rev-vdW-DF2 made the structures and vibrations, from starts that learned potentials proposed, and r²SCAN+rVV10, optB88-vdW and RPBE are single points on those structures. optB88-vdW is close kin to rev-vdW-DF2, so their agreement shows little. RPBE has no dispersion, so it binds large fragments too weakly, to the slab and to each other. A star marks what is adsorbed. Energies are electronic, with no zero-point energy unless they say so. PET-MAD ran with D3 dispersion. The slab is Rh64, with its lowest 32 atoms held, in a cell of 1.01 nm² by 22.5 Å, with a dipole correction. Its k-mesh is 2×2 shifted for structures and 3×3 shifted for energies, which are extrapolated from a Gaussian smearing of 0.2 eV. Each energy had a search for lower electronic states. rev-vdW-DF2's also tested for a magnet, and the other methods have spin only where it found one. In a bond or a structure the slab's atoms are marked (s) and the layer's (l), and z is from the slab's highest atom under the layer alone. Atoms count as bonded within 1.22 times the sum of their covalent radii plus 0.1 Å, and hollows of different stacking aren't told apart. Wavenumbers are with the slab held still, so by the reduced mass the stretch of a bond to one of its atoms is too low, by up to about half where that atom is much the lighter. The layer is held still too, so the stretch of a heavy atom's bond to one of its light atoms can be several times too low. The layer's copies are spectators, and whatever the equation names is added to them. Every structure has that same count, which stay whole on the slab but are arranged anew, and its energy is taken against the layer alone, as its own search arranged it, which needn't be the lowest way. What is added can squeeze the spectators into the rest of a small cell, which can cost more than on a wide face at this coverage. Only a metal atom that is added, bare or in a complex, may bond to spectators, and not if one of its ligands is their like. Any other bond to one counts as another species, and so as another step. Whether such a layer would form, or last at a process's temperature, isn't tested here.", "the_layer_alone_in_rev-vdW-DF2": {"copies_by_their_bonds": {"P to 1 Rh": 3}}, "known_errors": ["Against 9 binding energies of H, O and small molecules on Ru, Rh and Ir, derived from measurements, the mean absolute error was 0.33 eV (29% of the mean size) in rev-vdW-DF2, 0.49 (43%) in r²SCAN+rVV10, 0.33 (29%) in optB88-vdW and 0.29 (25%) in RPBE. In rev-vdW-DF2, all of them were too strong. RPBE's error is mostly that of NH₃ and two alkanes, which it binds too weakly or not at all. In rev-vdW-DF2, 7 differences between them of over 0.2 eV (0.61 on average) were 25% off, and 100% had the right sign. So rev-vdW-DF2 missed our pass mark (0.2 eV and 25%, with differences under 50% off and 85% right in sign). Trends between faces are barely tested. No measured case had a halogen, a precursor or a large ligand, or was on Mo or a compound.", "That check is of clean faces. Among spectators only two values were checked, water's binding among O on Ru and CO's barrier to burning among O on Rh (with 0.44 of a layer, against the measured 0.5), and the mean absolute error was 0.18 eV (20% of the mean size) in rev-vdW-DF2, 0.33 (37%) in r²SCAN+rVV10, 0.18 (21%) in optB88-vdW and 0.27 (30%) in RPBE. These are too few for a pass.", "A lower arrangement may exist. A fragment that is no step's reactant has seldom had such a start.", "Of 161 random states and tops on covered faces, a search twice as long from another seed found one lower by over 0.1 eV for 29 (18%), by 1.12 eV at most, and only a higher one for 25. It found one for 1 of the 2 that had none.", "In 14 random cases with no spin in the narrower cells, VASP's r²SCAN+rVV10 gave the saddles' heights over their two ends within 0.008 eV of this program's on average (1.0% of their mean size), and 0.04 eV at worst."], "search": "The learned potential PET-MAD relaxed 72 starts, and then 32 changes to the lowest. Some were set aside, as it broke up (10 starts). Another learned potential relaxed the lowest again. DFT relaxed 5 of the proposed structures.", "reaction": "CH4(g) + H2O(g) → HCO* + 2.5 H2(g)", "its_energy_eV": {"covered": {"rev-vdW-DF2": 1.19, "r²SCAN+rVV10": 1.26, "optB88-vdW": 1.14, "RPBE": 1.99, "range": "0.85 eV, 61% of their mean size (0.12 eV without RPBE)", "signs": "agree"}, "clean": {"rev-vdW-DF2": 1.21, "r²SCAN+rVV10": 1.28, "optB88-vdW": 1.18, "RPBE": 1.91}}, "rise_from_the_clean_face_eV": {"rev-vdW-DF2": -0.02, "r²SCAN+rVV10": -0.03, "optB88-vdW": -0.03, "RPBE": 0.09, "range": "0.12 eV, of values near zero (0.01 eV without RPBE)", "signs": "too near zero to tell"}, "in_rev-vdW-DF2": {"bonded": "C to 2 Rh; O to 1 Rh", "bonded_on_the_clean_face": "C to 2 Rh; O to 1 Rh", "bonds_to_the_slab_Å": {"C1–Rh(s)": [2.08, 2.08], "O3–Rh(s)": [2.07]}, "own_bonds_Å": {"C1–H2": 1.11, "C1–O3": 1.29}, "bader_charge_e": -0.36, "bader_charges_e": {"C1": 0.51, "H2": 0.09, "O3": -0.97}, "work_function_eV": {"the_layer_alone": 5.61, "with_it": 5.55}, "wavenumbers_cm-1": "177 213 260 356 506 665 1151 1229 2872", "to_the_nearest_spectators_Å": ["H2–F(l) 3.15", "O3–P(l) 3.51", "C1–P(l) 4.11"], "structure_Å": "C1 0.00 0.00 1.47; H2 0.01 -0.73 2.30; O3 -0.02 1.25 1.81; Rh(s) -1.34 -0.39 -0.08; Rh(s) 1.35 -0.38 -0.08; Rh(s) 0.01 2.00 -0.12; F(l) -0.66 -3.76 2.88; P(l) -1.44 4.44 2.14; P(l) -4.04 -0.44 2.12"}, "doubts": ["Some of these results are doubtful; see the notes after them."], "notes_on_the_results": {"doubts": ["In rev-vdW-DF2 1 of 3 starts of HCO* on the clean face didn't stay as they were. The lowest of those became CO* + H*, 1.05 eV below the given state, which may be short-lived."]}, "run_times": ["a search for a fragment's layers with the learned potential PET-MAD (96 atoms): 1,648 s on 16 vCPUs (AMD EPYC).", "anneals by molecular dynamics, and relaxations with a learned potential, and not DFT (76 atoms): 96 s on one shared H100.", "relaxations with a learned potential, and not DFT, 2 runs (76 to 79 atoms): 1 to 2 s each on one shared H100.", "rev-vdW-DF2 relaxation of a slab in our DFT code, 9 runs (76 to 79 atoms): 60 to 221 s each on 16 vCPUs (AMD EPYC, Intel Xeon).", "rev-vdW-DF2 single point on a slab in our DFT code, with a search for lower electronic states, 4 runs (76 to 79 atoms): 48 to 297 s each on 16 vCPUs (AMD EPYC, Intel Xeon).", "a search for a fragment's poses with the learned potential PET-MAD (67 atoms): 134 s on 16 vCPUs (AMD EPYC).", "a search for a fragment's poses among spectators with the learned potential PET-MAD (79 atoms): 370 s on 16 vCPUs (AMD EPYC).", "r²SCAN+rVV10 single point on a slab in our DFT code, with a search for lower electronic states, 2 runs (76 to 79 atoms): 117 to 184 s each on 16 vCPUs (AMD EPYC, Intel Xeon).", "optB88-vdW single point on a slab in our DFT code, with a search for lower electronic states, 2 runs (76 to 79 atoms): 39 to 172 s each on 16 vCPUs (AMD EPYC, Intel Xeon).", "RPBE single point on a slab in our DFT code, with a search for lower electronic states, 2 runs (76 to 79 atoms): 44 to 48 s each on 16 vCPUs (AMD EPYC).", "rev-vdW-DF2 force constants of an adsorbate by finite differences in our DFT code (79 atoms): 239 s on 16 vCPUs (AMD EPYC)."]}